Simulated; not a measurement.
{"formula": "Pr2AuP3", "space_group": "Pnma", "property": "Bader charges", "method": {"name": "r²SCAN, with Bader's analysis of the density", "program": "our DFT code", "known_error": "In our tests on ten compounds of lanthanides with 4f in the core, our DFT code's charge on the lanthanide was 0.03 to 0.08 e higher than VASP's, and no other element's differed by more."}, "notes": ["Sites are numbered by element in the order of the structure's list, and are given only where an element's atoms differ by 0.05 e or more.", "A Bader charge is not an oxidation state: in a salt it's usually smaller, and in an alloy it also counts how the atoms share the space.", "Our own script averages the atoms' charges, and gives any maximum of the density on a bond between two like atoms of a non-metal or metalloid to those atoms.", "Electrons between the atoms, as in an electride, count as an atom's unless the density has a maximum there.", "The values leave out spin–orbit coupling.", "The remaining notes are on the crystal's structure and ground state.", "Pr is calculated as trivalent, with its 4f electrons held in the core, so their moment and levels are left out. Its PAW file is pslibrary's, regenerated with an added f projector that was set by agreement with VASP.", "The ground state's values with spin–orbit coupling are our DFT code's without it, plus the changes that VASP finds in r²SCAN, since our DFT code can't add it with our PAW files that hold 4f electrons in the core."], "structure": {"cell": {"a": 7.793, "b": 4.217, "c": 16.391}, "sites": [["Pr", "4c", 0.0917, 0.25, 0.2064], ["Pr", "4c", 0.2356, 0.25, 0.4791], ["Au", "4c", -0.0034, 0.25, 0.6433], ["P", "4c", 0.036, 0.25, 0.9048], ["P", "4c", 0.2031, 0.25, 0.7975], ["P", "4c", 0.3857, 0.25, 0.0918]], "relaxed_in": "r²SCAN", "starting_structure": "a measured one from the Crystallography Open Database"}, "values": {"mean_charges_e": {"Pr": 1.72, "Au": -0.5, "P": -0.98}, "charges_of_unlike_sites_e": {"Pr1": 1.7, "Pr2": 1.75, "P1": -1.13, "P2": -0.8, "P3": -1.02}, "mean_basin_volumes_Å3": {"Pr": 20.1, "Au": 22.9, "P": 23.8}}, "ground_state": {"method": "r²SCAN", "program": "our DFT code", "energy_above_hull_meV_per_atom": 40, "magnetic_order_without_4f_moments": "none"}, "run_times": {"this_property": ["Our DFT code, r²SCAN single point with Bader charges (24 atoms, 180 k-points): 32 s on 16 vCPUs (AMD EPYC)."]}}